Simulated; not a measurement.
{"material": "amorphous In₆₁Mg₂₀Zn₁₉ oxide", "nominal_atomic_percent": {"In": 26.46, "Mg": 8.68, "O": 56.62, "Zn": 8.24}, "how_its_cells_were_made": "The learned potential PET-MAD-S 1.6 cooled 6 melts of about 98 atoms (starting temperature 3000 to 3300 K) at 67 to 210 K/ps, with its pressure corrected to DFT's, to 45% of their starting temperature, and then to 300 K in a few ps. VASP, in r²SCAN+rVV10 without spin, then relaxed each glass's atoms and volume at 0 K. Springs kept the hot anions from pairing. So fast a quench leaves more disorder than a real glass has, and the composition may really crystallise or unmix.", "cell": "Number 2 of 6. One cell's values scatter about the glass's.", "atoms_in_the_cell": {"In": 26, "Mg": 8, "O": 55, "Zn": 8}, "structure": {"method": "A learned potential's quench, last relaxed in r²SCAN+rVV10 by our DFT code.", "cubic_cell_side_angstrom": 10.743, "positions_angstrom": {"In": [[0.55, 9.24, 9.71], [8.71, 5.27, 0.74], [6.8, 1.65, 2.55], [8.72, 5.89, 6.22], [6.28, 3.52, 0.06], [8.76, 1.29, 0.01], [7.25, 10.03, 6.63], [3.62, 1.25, 0.0], [6.18, 7.04, 0.64], [10.64, 1.0, 7.63], [3.67, 4.56, 5.4], [7.93, 2.66, 5.41], [9.56, 10.38, 4.53], [0.35, 5.27, 3.56], [3.23, 10.32, 7.69], [0.65, 2.83, 0.38], [3.38, 5.45, 10.3], [5.7, 7.26, 5.25], [8.65, 7.57, 3.57], [6.12, 5.4, 8.11], [2.97, 3.2, 8.12], [8.88, 3.57, 8.52], [3.14, 3.18, 2.29], [5.26, 9.53, 2.32], [0.47, 5.95, 9.11], [8.54, 9.19, 1.06]], "Mg": [[3.09, 7.06, 7.51], [5.8, 2.25, 7.88], [0.88, 0.06, 2.08], [10.19, 2.34, 3.19], [6.16, 0.12, 9.94], [4.92, 1.65, 5.05], [0.76, 7.58, 1.63], [3.59, 6.67, 2.77]], "O": [[4.43, 3.08, 6.67], [1.68, 6.83, 10.65], [6.54, 1.23, 6.34], [3.41, 0.37, 5.79], [10.37, 7.77, 8.63], [3.31, 2.75, 4.26], [10.14, 5.03, 7.54], [2.27, 1.39, 1.52], [10.3, 1.36, 1.42], [3.59, 5.03, 1.53], [6.69, 5.23, 1.51], [0.92, 3.63, 2.38], [1.47, 2.36, 6.85], [4.4, 1.01, 8.78], [9.45, 10.35, 6.65], [10.12, 6.86, 4.97], [2.41, 5.36, 8.38], [10.16, 2.1, 9.4], [7.61, 4.78, 9.66], [6.32, 3.07, 4.1], [4.7, 5.65, 4.02], [2.47, 3.07, 10.12], [2.36, 8.35, 6.25], [9.95, 9.18, 2.66], [4.34, 7.74, 1.29], [4.9, 3.96, 9.21], [10.34, 4.56, 10.41], [7.23, 0.13, 0.98], [8.54, 1.35, 3.82], [1.64, 5.14, 5.4], [1.69, 6.95, 3.22], [4.63, 6.11, 6.72], [9.76, 3.9, 4.53], [4.62, 10.18, 0.34], [7.39, 4.17, 6.92], [5.0, 2.37, 1.24], [6.94, 9.51, 8.74], [9.44, 10.05, 10.15], [7.08, 1.91, 9.42], [4.45, 8.3, 3.85], [7.42, 7.03, 7.43], [8.03, 2.96, 1.23], [5.32, 8.96, 6.53], [9.81, 6.37, 2.14], [7.86, 9.1, 4.83], [5.39, 0.43, 3.5], [0.58, 0.73, 4.01], [1.47, 9.32, 0.85], [5.18, 6.68, 9.57], [8.17, 7.37, 10.68], [7.02, 8.26, 2.23], [7.37, 6.17, 4.54], [1.44, 0.02, 8.65], [3.44, 8.58, 8.81], [9.46, 2.46, 6.8]], "Zn": [[3.68, 9.37, 5.14], [1.99, 1.53, 5.07], [3.23, 8.68, 0.04], [8.43, 8.08, 8.82], [6.34, 4.84, 3.38], [1.27, 7.3, 5.17], [5.44, 8.32, 8.43], [0.26, 3.82, 6.17]]}}, "density": {"method": "The volume that VASP's r²SCAN+rVV10 gave after the learned potential's quench.", "known_error": "It was 4% from the measured density (root mean square) in 45 oxide glasses and dense films.", "g_per_cm3": 6.14}, "thermal_conductivity": {"method": "Calculated by the harmonic theory of Allen and Feldman, in r²SCAN+rVV10 without spin, by our plane-wave PAW DFT code. That relaxed the cell's atoms again at its volume, to 0.003 eV/Å, and found its force constants by perturbation theory, at 500 eV and Γ. They were interpolated to 4×4×4 wavevectors, with the long-ranged forces of the Born charges. A mode's diffusivity sums its couplings to the others by the heat flux, and we gave that sum's delta function a Gaussian's standard deviation of 1.1 meV, which is four spacings of the lower half of the modes. The modes have Bose–Einstein statistics, and the structure is frozen at every temperature. Anharmonicity, the long free paths of sound waves, any electrons' heat and a film's interfaces are left out.", "known_error": "It usually reads low, and it failed its check on films. For about 55 bulk oxide glasses at room temperature, it gave a median 0.8 of the measured value, and 0.65 to 1.1 for eight in ten. About a quarter of those were measured as diffusivities, which we multiplied by our own heat capacities. For 19 oxide and nitride films the median was 0.8 too, but that range was 0.5 to 1.6, and it predicted the changes between one laboratory's films no better than assuming none. In–Zn and In–Ga–Zn oxides read 0.45 to 0.75, and no oxide of Hf or Zr could be checked. Other temperatures are nearly unchecked, and the cold values can be much lower still, as Si₃N₄'s was at 100 K.", "at_300_k_w_per_m_k": 0.777, "along_x_y_and_z_at_300_k_w_per_m_k": [0.759, 0.78, 0.792], "by_temperature_w_per_m_k": {"100 K": 0.427, "150 K": 0.566, "200 K": 0.664, "250 K": 0.731, "300 K": 0.777, "400 K": 0.832, "500 K": 0.862, "600 K": 0.879}}, "dielectric_response": {"method": "Perturbation theory in r²SCAN+rVV10 by our DFT code, on a shifted 2×2×2 mesh, with the ions' part from the harmonic modes at Γ. One soft mode can dominate that part in a cell.", "known_error": "These weren't themselves checked against measurements. In 356 oxide cells both constants were a median 2% above those of a method in VASP, whose static constant erred by about 25% against measured oxides. That one was 1.6 to 1.8 times too high for five of nine films with much La or Zr, and only 0.4 to 0.6 of the four highest measured constants, those of Nb₂O₅, SrTa₂O₆, LaLuO₃ and a bismuth borate.", "electronic_dielectric_constant": 4.2, "static_dielectric_constant": 14.3, "mean_born_charges_e": {"In": 3.15, "Mg": 2.1, "O": -2.1, "Zn": 2.1}}, "notes_on_the_results": {"remarks": ["1 of the 6 melts showed Bragg peaks at first, and ended amorphous only when cooled again, faster."]}, "run_times": ["r²SCAN+rVV10 relaxation, perturbation theory with a field and Allen–Feldman sums in our DFT code (97 atoms): 538 s on 16 vCPUs (AMD EPYC)."]}